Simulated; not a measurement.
{"formula": "Sc4IrAl12", "space_group": "Im-3m", "property": "orbital make-up of the electronic states", "method": {"name": "r²SCAN, with Löwdin's projections of the states", "program": "our DFT code", "known_error": "In our tests on 61 crystals, our DFT code and VASP agreed within 0.05 eV on a centre and 1 point on a share nine times in ten, but another choice of orbitals often changes a share by 10 to 60% of itself, and typically moves a centre by 0.1 eV, or by 0.3 for an early metal's d and 0.7 for a metal's p."}, "notes": ["Our DFT code projects the states on free atoms' orbitals, made orthogonal by Löwdin's method, and our own script averages over energy, so counts and shares are approximate.", "A shell's centre is the mean energy of the middle 80% of its filled states, over all its element's atoms, and its marks are the means around their 10% and 90% points. Its count includes its share of the bonds, so a formally empty shell has one too.", "Energies are from the Fermi level, and states are counted down to −12 eV, or −17 for Sc 3d and Al 3p. A shell may have gaps between its marks, so its centre is a mean and needn't be a level. Weight in a distant band can pull a mark far out, and the centre too.", "Densities of states are of both spins, and are converged to about 5%, except beside narrow peaks and in dips. Those at the Fermi level are averaged over about 0.1 eV, so beside a steep edge they take in its tail.", "The rest of the states lies in shells that aren't named, such as most elements' outer s, or in no orbital, as between the atoms. Most metals' empty p shells aren't projected on, so their neighbours' counts and shares take in part of that weight.", "The d shell of Sc is wide enough to take in part of the neighbours' states, so its weight in the filled states and at the Fermi level can be too high.", "These states are calculated without spin–orbit coupling, which would split Ir 5d."], "structure": {"cell": {"a": 8.369}, "sites": [["Sc", "8c", 0.25, 0.25, 0.25], ["Ir", "2a", 0, 0, 0], ["Al", "12d", 0.25, 0, 0.5], ["Al", "12e", 0.2883, 0, 0]], "relaxed_in": "r²SCAN", "starting_structure": "a calculated one from the Alexandria database"}, "values": {"filled_shells": {"Sc 3d": {"electrons_per_atom": 2.1, "centre_eV": -1.95, "lower_mark_eV": -5.1, "upper_mark_eV": -0.4}, "Ir 5d": {"electrons_per_atom": 8.3, "centre_eV": -3.52, "lower_mark_eV": -5.0, "upper_mark_eV": -1.5}, "Al 3p": {"electrons_per_atom": 2.2, "centre_eV": -3.53, "lower_mark_eV": -7.6, "upper_mark_eV": -0.9}}, "states_at_the_fermi_level_per_eV_per_atom": 0.31, "mean_states_per_eV_per_atom_in_ranges_from_the_fermi_level": {"−1.5 to 0 eV": 0.45, "−0.3 to 0 eV": 0.34, "0 to 0.3 eV": 0.23, "0 to 1.5 eV": 0.36}, "shares_at_the_fermi_level_percent": {"Sc 3d": 39, "Al 3p": 39, "Ir 5d": 4, "the rest": 18}, "states_at_the_fermi_level_per_eV_per_atom_of_its_element": {"Sc 3d": 0.51, "Ir 5d": 0.19, "Al 3p": 0.17}}, "ground_state": {"method": "r²SCAN", "program": "our DFT code", "energy_above_hull_meV_per_atom": 58, "magnetic_order": "none"}, "notes_on_the_results": {"notes": ["Within 1.5 eV of the Fermi level the density of states, per eV and atom and averaged over about 0.1 eV, is highest (0.65) at −1.35 eV. It stays above half of that from −1.68 to −0.63 eV, which reaches beyond those 1.5 eV. Within 1.5 eV of the Fermi level it is lowest (0.20) at +0.20 eV."]}, "run_times": {"this_property": ["Our DFT code, r²SCAN single point with density of states (17 atoms, 6×6×6 k-mesh, 11×11×11 k-mesh for the density of states): 12 s on 16 vCPUs (AMD EPYC)."]}}